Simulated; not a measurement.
{"formula": "MnInO3", "space_group": "P2_1/m", "property": "orbital make-up of the electronic states", "method": {"name": "r²SCAN+U (U = 1.7 eV on Mn), with Löwdin's projections of the states", "program": "our DFT code", "known_error": "In our tests on eleven compounds of Cr to Ni, VASP's U, which acts on other orbitals than our DFT code's, gave the d states 1 to 9 points more of the valence edge, in one made the lowest empty state another band's, and moved the d states' centre up by up to 0.4 eV and the anion's p down by up to 0.6 in the five where those were compared, while another choice of orbitals often changes a share by 10 to 60% of itself."}, "notes": ["Our DFT code projects the states on free atoms' orbitals, made orthogonal by Löwdin's method, and our own script averages over energy, so counts and shares are approximate.", "A shell's centre is the mean energy of the middle 80% of its filled states, over all its element's atoms, and its marks are the means around their 10% and 90% points. Its count includes its share of the bonds, so a formally empty shell has one too.", "What a shell has below the lowest energy that is counted, as in the 2s bands of N, O and F, is left out, so its count can be short.", "Energies are from the valence-band top, and states are counted down to −12 eV, or −17 for In 5s. A shell may have gaps between its marks, so its centre is a mean and needn't be a level. Weight in a distant band can pull a mark far out, and the centre too.", "The U lowers the filled states of the shell that it acts on and raises the empty ones, so these figures depend on its size.", "The shares of the highest filled and the lowest empty state are means over any states that are degenerate with them. Those within 0.3 eV can differ, since a flatter band nearby can outweigh that state.", "The rest of the states lies in shells that aren't named, such as most elements' outer s, or in no orbital, as between the atoms. Most metals' empty p shells aren't projected on, so their neighbours' counts and shares take in part of that weight.", "These states are calculated without spin–orbit coupling, which would split In 5p.", "The remaining notes are on the crystal's structure and ground state.", "Another structure of this formula, one from the Materials Project in space group P6_3cm, lies 65 meV per atom below the crystal.", "In our tests on oxides, the gap in r²SCAN with a U missed measured ones by 0.5 eV on average, and was about as often too wide as too narrow.", "r²SCAN+U can choose the wrong magnetic order, or give one to a crystal that really has none."], "caution": "The crystal's structure or ground state is in some doubt; see the notes after the results.", "structure": {"cell": {"a": 5.64, "b": 3.634, "c": 5.953, "beta": 104.39}, "sites": [["Mn", "2e", 0.2233, 0.25, 0.4951], ["In", "2e", 0.7538, 0.25, 0.0282], ["O", "2e", 0.1452, 0.25, 0.1627], ["O", "2e", 0.3804, 0.25, 0.8228], ["O", "2e", 0.8222, 0.25, 0.4799]], "relaxed_in": "r²SCAN+U (U = 1.7 eV on Mn)", "starting_structure": "a calculated one from the Alexandria database"}, "values": {"filled_shells": {"Mn 3d": {"electrons_per_atom": 4.9, "centre_eV": -3.14, "lower_mark_eV": -5.4, "upper_mark_eV": -0.6}, "In 5s": {"electrons_per_atom": 0.6, "centre_eV": -5.2, "lower_mark_eV": -6.1, "upper_mark_eV": -2.8}, "In 5p": {"electrons_per_atom": 0.7, "centre_eV": -3.58, "lower_mark_eV": -5.2, "upper_mark_eV": -1.5}, "O 2p": {"electrons_per_atom": 5.0, "centre_eV": -2.8, "lower_mark_eV": -5.3, "upper_mark_eV": -0.7}}, "shares_within_0.3_eV_of_the_valence_band_top_percent": {"O 2p": 67, "Mn 3d": 29, "In 5p": 1, "the rest": 3}, "shares_within_0.3_eV_of_the_conduction_band_bottom_percent": {"Mn 3d": 50, "O 2p": 22, "In 5s": 11, "In 5p": 2, "the rest": 15}, "shares_of_the_highest_filled_state_percent": {"O 2p": 59, "Mn 3d": 37, "the rest": 4}, "shares_of_the_lowest_empty_state_percent": {"Mn 3d": 42, "In 5s": 20, "O 2p": 16, "In 5p": 1, "the rest": 21}}, "ground_state": {"method": "r²SCAN+U", "program": "our DFT code", "energy_above_hull_meV_per_atom": 66, "magnetic_order": "antiferromagnetic"}, "notes_on_the_results": {"notes": ["The remaining notes are on the crystal's structure and ground state.", "The electrons with a U may settle in several states, and this is the lowest that a search found in this cell."]}, "run_times": {"this_property": ["Our DFT code, r²SCAN+U single point with density of states (10 atoms, 175 k-points, 1,500-point k-mesh for the density of states, spin-polarised): 1.9 min on 16 vCPUs (Intel Xeon)."]}}